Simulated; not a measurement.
{"formula": "Nb2Co2AlSb", "space_group": "I-42d", "property": "band gap", "method": {"name": "HSE06, without phonons or spin–orbit coupling, but for the values that name the coupling", "program": "dft", "known_error": "In our tests on eight compounds of Cr, Fe, Co or Ni without moments, HSE06's gap was always wider than the measured one, by 0.5 to 2.3 eV, about as much as it lay above plain r²SCAN's."}, "notes": ["The change that spin–orbit coupling makes to the gap is from HSE06 made self-consistent with it.", "Coordinates of k are in the reciprocal axes of the conventional cell.", "The remaining notes are on the crystal's structure and ground state.", "r²SCAN puts the magnetic metals Cr, Fe and Co too low in energy beside many of their compounds, so one that has been made can seem unstable, most of all where that element is among its competing phases."], "structure": {"cell": {"a": 5.827, "c": 11.654}, "sites": [["Nb", "8c", 0, 0, 0.2434], ["Co", "8d", 0.2448, 0.25, 0.125], ["Al", "4a", 0, 0, 0], ["Sb", "4b", 0, 0, 0.5]], "relaxed_in": "r²SCAN", "starting_structure": "a calculated one from the Open Quantum Materials Database"}, "values": {"band_gap_eV": 1.21, "gap_type": "direct", "valence_top_at": "Γ", "conduction_bottom_at": "Γ", "least_direct_gap_eV": 1.21, "band_gap_with_spin_orbit_eV": 1.17, "gap_type_with_spin_orbit": "indirect, but nearly direct", "least_direct_gap_with_spin_orbit_eV": 1.18}, "ground_state": {"method": "r²SCAN", "program": "dft", "energy_above_hull_meV_per_atom": 40, "band_gap_eV": 0.84, "band_gap_with_spin_orbit_eV": 0.83, "magnetic_order": "none"}, "notes_on_the_results": {"notes": ["The conduction bands are as low at the zone-boundary point k = (0, 0, 1), to within 0.01 eV."]}, "run_times": {"this_property": ["HSE06 single point with band energies (12 atoms, 75 k-points, bands at 6 k-points): 55 s on 16 vCPUs (AMD EPYC).", "HSE06 single point (12 atoms, 16 k-points): 16 s on 16 vCPUs (AMD EPYC).", "HSE06+SOC single point (12 atoms, 16 k-points): 84 s on 16 vCPUs (AMD EPYC).", "Together these used 41 vCPU-minutes."]}}